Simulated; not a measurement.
{"formula": "HfS3", "space_group": "Cmcm", "property": "point defect", "of": {"defect": "Hf vacancy"}, "method": {"name": "r²SCAN+rVV10 supercell at one k-point, searched from several starting structures in PBEsol, corrected for its size, and set against HSE06's band edges", "program": "VASP 6.6.1, with our DFT code for the band edges and the permittivity, and pydefect 0.10.1 for the correction"}, "notes": ["Charges from +2 to −4 were calculated, in a supercell of 48 atoms whose images lie 10.1 Å apart. There, at one mean-value k-point, away from Γ, VASP relaxed 18 defect structures with PBEsol, and then, with r²SCAN+rVV10, the best at each charge that the defect held. A relaxation stops, often at its first step in the second functional, once it is predicted to gain under 4 meV more in the first or 8 meV in the second, and that gain is counted. One that runs out of steps may have up to 50 meV left. The size correction (after Kumagai and Oba) uses a static permittivity of 5.5 to 14.3 by axis.", "Two or more of the vacancy's holes can bond the anions around it in many ways, and the search began from few of those. In our tests on cations' vacancies a wider one lowered some states by over 1 eV, and changed the stable charges of 25 of 38, mostly by adding a positive one low in the gap. So at the charges that hold that many holes the energy may be too high, and a stable charge or a level may be missing or wrong.", "The remaining notes are on the crystal's structure and ground state.", "The gap in r²SCAN+rVV10 is typically 20 to 30% too narrow, by our tests."], "caution": "Some of these results are doubtful; see the notes after them.", "values": {"host_band_gap_eV": 1.79, "stable_charges": [2, 1, -1, -2], "further_charges_may_be_stable": true, "transition_levels": [{"charges": "+2/+1", "above_valence_band_eV": 0.15, "below_conduction_band_eV": 1.64}, {"charges": "+1/-1", "above_valence_band_eV": 0.63, "below_conduction_band_eV": 1.16}, {"charges": "-1/-2", "above_valence_band_eV": 1.3, "below_conduction_band_eV": 0.49}], "formation_energy_with_fermi_level_at_valence_band_top_eV": {"+2": 2.27, "+1": 2.42, "0": 3.46, "-1": 3.68, "-2": 4.99, "-3": 6.97}, "formation_energy_with_fermi_level_in_mid_gap_eV": 2.79, "growth_for_these_energies": {"favours_the_defect": "most", "chemical_potentials_from_elements_at_0_K_eV": {"Hf": -5.54}, "in_equilibrium_with": ["elemental S"]}, "opposite_growth": {"chemical_potentials_from_elements_at_0_K_eV": {"Hf": -5.17}, "in_equilibrium_with": ["solid HfS₂ from the Materials Project"], "adds_to_formation_energy_eV": 0.37}, "unpaired_electrons": {"+2": 0, "+1": 1, "-1": 1, "-2": 0}, "capture_of_a_carrier": {"charge_before": 0, "captures": "hole", "zero_phonon_line_eV": 1.05, "relaxation_energy_eV": 0.6, "mean_phonon_energy_meV": 7, "huang_rhys_factor": 81.2, "classical_barrier_to_nonradiative_capture_eV": 0.09, "emission_peak_if_radiative_eV": 0.45, "emission_width_at_300_K_eV": 0.41}}, "structure": {"cell": {"a": 5.1, "b": 18.193, "c": 3.596}, "sites": [["Hf", "4c", 0, 0.1742, 0.25], ["S", "4c", 0, 0.7239, 0.25], ["S", "8g", 0.2042, 0.9111, 0.25]], "relaxed_in": "r²SCAN+rVV10", "starting_structure": "a calculated one from the Alexandria database"}, "ground_state": {"method": "r²SCAN+rVV10", "program": "our DFT code", "energy_above_hull_meV_per_atom": 8, "magnetic_order": "none"}, "notes_on_the_results": {"notes": ["Aligned by the mean electrostatic potential, HSE06's valence-band top lies 0.35 eV below r²SCAN+rVV10's, and its conduction-band bottom 0.20 eV above r²SCAN+rVV10's, whose gap is 1.25 eV with the supercell's settings. These values leave out spin–orbit coupling, which hardly changes the ground state's gap. Unless it is said below, a deep level stays put while those edges move, so its depth changes by that edge's shift.", "The level (+1/−1) takes more than one electron at once (negative U), and there the charge 0 lies 0.41 eV higher.", "At a charge of −1, with one unpaired electron and 69% of the atoms' spin on four S, its 8 nearest S (at first 2.58 to 2.71 Å away) move by up to 0.4 Å outwards. At a charge of +1, with one unpaired electron and 81% of the atoms' spin on two S, its 8 nearest S (at first 2.58 to 2.71 Å away) move by up to 0.4 Å outwards and 0.5 Å inwards, and 4 atoms have between them formed 2 S–S bonds of 2.10 to 2.40 Å. At a charge of +2, its 8 nearest S (at first 2.58 to 2.71 Å away) move by up to 0.7 Å outwards and 0.5 Å inwards, and 4 atoms have between them formed 2 S–S bonds of 2.11 to 2.37 Å. At a charge of −2, its 8 nearest S (at first 2.58 to 2.71 Å away) move by up to 0.4 Å outwards.", "At a charge of 0 the defect can capture a hole from the valence-band top, which frees 1.05 eV. The atoms then move, by 12.0 amu^½ Å in mass-weighted distance, and give 0.60 eV to phonons, so the emission peaks at 0.45 eV. Of that relaxation, 0.06 eV is the correction for the cell's size, mostly for the ions' polarisation beyond it. The motion and its forces are only those within the cell. By the forces that set off that motion, the phonons' mean energy is 7 meV, and so the Huang–Rhys factor is 81. That makes the band 0.16 eV wide at half its height in the cold, and 0.41 eV at 300 K. The two states' parabolas cross 0.09 eV up, which is the classical barrier to capture without light. Any error in HSE06's gap passes into these energies. This capture is at the level (+1/0), 1.05 eV above the valence-band top and 0.74 eV below the conduction-band bottom. That isn't among the levels above, since the state at a charge of 0 misses being stable by 0.41 eV where it comes nearest. In that state, with two unpaired electrons and 62% of the atoms' spin on six S, its 8 nearest S (at first 2.58 to 2.71 Å away) move by up to 0.4 Å outwards. Stiff modes rule the phonons' mean energy, so the Huang–Rhys factor is a lower bound. In our tests in GaN, this method's emission peaks were 0.15 to 0.9 eV too low.", "That near the valence-band top, and at so high a charge, (+2/+1) may not lie in the gap at all, given the error of the correction for the cell's size.", "With the Fermi level at the valence-band top, the formation energy is 9.70 eV at a charge of −4. By these runs that charge is never stable, and in a larger cell the defect may not keep it.", "The size correction reaches 2.3 eV, so the energy at a charge of −3 is less sure. The level (+2/+1) lies inside r²SCAN's own valence band, and would leave the gap if it moved with that edge to HSE06's. Each charge's spin was chosen at a k-point that splits degenerate levels, and in PBEsol unless another came close there, so a higher one may be the true one.", "The remaining notes are on the crystal's structure and ground state.", "The crystal lies 8 meV per atom above another structure of this formula, one from the Materials Project in space group P2_1/m."], "on_the_method": {"known_error": "This sort of defect wasn't checked systematically, but donors' levels deeper than 0.1 eV were 0.4 eV from measured ones on average, and anion vacancies' 0.6 eV; formation energies were 0.5 eV off for Schottky and Frenkel pairs, nearly all in halides, and a like calculation of neutral oxygen vacancies was 0.8 eV off."}}, "run_times": {"this_property": ["Our DFT code, r²SCAN single point, 2 runs (8 atoms): 8 s (60 k-points) and 10 s (224 k-points) on 4 vCPUs (AMD EPYC).", "Our DFT code, r²SCAN single point with band energies, 2 runs (8 atoms, 60 k-points): 6 s (bands at 4 k-points) and 10 s (bands at 68 k-points) on 4 vCPUs (AMD EPYC).", "Our DFT code, HSE06 single point with band energies (8 atoms, 96 k-points, bands at 1 k-point): 47 s on 16 vCPUs (AMD EPYC).", "Our DFT code, r²SCAN single point with band energies (8 atoms, 140 k-points, bands at 4 k-points): 5 s on 4 vCPUs (AMD EPYC).", "Our DFT code, r²SCAN DFPT Γ-point phonons, permittivity and Born charges with their ground state (8 atoms, 140 k-points, 480-point k-mesh for the density and further k-points of its own for the field's response): 55 s on 16 vCPUs (AMD EPYC).", "pydefect, finite-size charge corrections, 23 runs: 2 to 4 s each on 4 vCPUs, summing to 60 s.", "Its runs, timed or not, include those on the perfect crystal, and any on an element, but not those behind its hull of competing phases."]}}